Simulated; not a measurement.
{"formula": "InP", "space_group": "F-43m", "property": "the optical frequencies, with the atoms that move in each", "method": {"name": "lattice dynamics at Γ, starting from the crystal as relaxed in optB86b-vdW", "program": "VASP 6.6.1", "run_in": "optB86b-vdW", "as_run": ["VASP calculated the vibrations at Γ from displacements in optB86b-vdW, for the relaxed crystal."], "in_general": "The harmonic frequencies at the zone centre of the primitive cell are calculated in the ground state's own method and magnetic order, for a metal or an insulator. They leave out the longitudinal shift, anharmonicity and the rest of the zone, so they can't show that a crystal is stable. Against 15 or more crystals' measurements, r²SCAN's and HSE06's highest frequency was typically 2 or 3% off, more if soft. Our DFT code gives the force constants, or VASP the forces on displaced atoms, from which our own scripts take them. The scripts impose the crystal's symmetry and the acoustic sum rule, and find the modes."}, "notes": ["VASP calculated the vibrations at Γ from displacements in optB86b-vdW, for the relaxed crystal."], "values": {"lowest_optical_vibration_at_Γ_in_cm⁻¹": 291, "highest_vibration_at_Γ_without_the_longitudinal_shift_in_cm⁻¹": 291}, "structure": {"cell": {"a": 5.919}, "sites": [["In", "4a", 0, 0, 0], ["P", "4c", 0.25, 0.25, 0.25]], "relaxed_in": "optB86b-vdW", "starting_structure": "a measured one from the Crystallography Open Database"}, "notes_on_the_results": {"notes": ["Optical vibrations at Γ in cm⁻¹: 291 (×3). Its kinetic energy is 79% P and 21% In. In a polar crystal these are the transverse frequencies.", "Each element's frequency in cm⁻¹, if one of its atoms moved in every primitive cell, all in step, with the other atoms held, as a root mean square over sites and directions: In 134 and P 258. The root mean square of all the frequencies at Γ, with the three acoustic ones as zero, is 206 cm⁻¹."]}, "run_times": {"this_calculation": ["VASP, optB86b-vdW forces in one displaced cell for Γ phonons, 2 runs (2 atoms, 9×9×9 k-mesh): 34 to 43 s each on 16 vCPUs (AMD EPYC)."]}}